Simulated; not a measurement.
{"fragment": "cyclo[CCCH2CHCCHCHCH2]", "formula": "C8H7", "face": "Rh(211)", "about": "Part of a network of reactions for the thermal atomic layer deposition of Rh on itself. The slab was cut from the crystal at rev-vdW-DF2's lattice (a = 3.811 Å), and is 8.4 Å thick, with its lowest 50% of atoms held. It has (111) terraces three atoms wide, between (100) steps. In rev-vdW-DF2's tests of this slab with Cl, CO and an adatom, a finer k-mesh than the energies' moved an energy of adsorption by up to 0.02 eV (1.3%), a wider cell (where the site was the same) by 0.006 eV (0.4%), and more held layers by 0.03 eV (1.7%), where the percentages are of those energies' mean size. The clean slab has no moment in rev-vdW-DF2, but r²SCAN+rVV10 has a magnetic state that is 2 meV an atom lower, which isn't used.", "method": "Plane-wave PAW DFT. rev-vdW-DF2 made the structures and vibrations, from starts that learned potentials proposed, and r²SCAN+rVV10, optB88-vdW and RPBE are single points on those structures. optB88-vdW is close kin to rev-vdW-DF2, so their agreement shows little, and RPBE has no dispersion, so it binds large fragments too weakly. A star marks what is adsorbed. Each fragment is alone in its cell on a clean face, where a film that grows is crowded and rough. Energies are electronic, with no zero-point energy unless they say so. The slab is Rh72, with its lowest 36 atoms held, in a cell of 1.07 nm² by 25 Å, with a dipole correction. Its k-mesh is 2×2 shifted for structures and 3×3 for energies, which are extrapolated from a Gaussian smearing of 0.2 eV. Each energy had a search for lower electronic states. rev-vdW-DF2's also tested for a magnet, and the other methods have spin only where it found one. Free molecules and solids were relaxed in rev-vdW-DF2 too, in cells and meshes of their own, and each method has one cutoff for them and the slab. Atoms count as bonded within 1.22 times the sum of their covalent radii plus 0.1 Å, and hollows of different stacking aren't told apart. Wavenumbers are with the slab held still, so by the reduced mass the stretch of a bond to one of its atoms is too low, by up to about half where that atom is much the lighter.", "search": "The learned potential PET-MAD relaxed 112 starts, which were made by docking it at random sites. It then tried 96 changes to the lowest. Another learned potential relaxed 144 more starts. DFT relaxed 3 of the proposed structures.", "known_errors": ["Against 9 binding energies of H, O and small molecules on Ru, Rh and Ir, derived from measurements, the mean absolute error was 0.33 eV (29% of the mean size) in rev-vdW-DF2, 0.49 (43%) in r²SCAN+rVV10, 0.33 (29%) in optB88-vdW and 0.29 (25%) in RPBE. In rev-vdW-DF2, all of them were too strong. RPBE's error is mostly that of NH₃ and two alkanes, which it binds too weakly or not at all. In rev-vdW-DF2, 7 differences between them of over 0.2 eV (0.61 on average) were 25% off, and 100% had the right sign. So rev-vdW-DF2 missed our pass mark (0.2 eV and 25%, with differences under 50% off and 85% right in sign). Trends between faces are barely tested. No measured case had a halogen, a precursor or a large ligand, or was on Mo or a compound.", "A random 75 early fragments were searched again, about three times as hard and from another seed. In rev-vdW-DF2 that found a state over 0.1 eV lower (3% of a mean formation energy) in 6 of them, by at most 0.8 eV. The larger ones among them had had about 50 to 65 starts on PET-MAD, where later ones have 112."], "first_starts_that_became_something_else_on_PET-MAD": {"cyclo[CCCH2CHCCCHCH2]* + H*": 3, "cyclo[CCCH2CCCH2CHCH]* + H*": 2, "[C]1[CH2][CH][C]2[CH][CH][CH2][C]12*": 1}, "formation_energy_eV": {"reaction": "8 CH4(g) → cyclo[CCCH2CHCCHCHCH2]* + 12.5 H2(g)", "rev-vdW-DF2": 7.31, "r²SCAN+rVV10": 8.1, "optB88-vdW": 7.55, "RPBE": 10.68, "range": "3.37 eV, 40% of their mean size (0.79 eV without RPBE)", "signs": "agree"}, "in_rev-vdW-DF2": {"bonded": "C to 2 Rh (×4); H to 1 Rh; C to 1 Rh (×2)", "bonds_to_the_slab_Å": {"C1–Rh(s)": [2.06, 2.09], "C2–Rh(s)": [2.23, 2.38], "H3–Rh(s)": [1.99], "C4–Rh(s)": [2.22], "C9–Rh(s)": [2.08, 2.09], "C10–Rh(s)": [2.08, 2.08], "C14–Rh(s)": [2.17]}, "own_bonds_Å": {"C1–C2": 1.46, "C2–H3": 1.15, "C2–C4": 1.47, "C4–C6": 1.53, "C6–C9": 1.52, "C9–C10": 1.44, "C10–C11": 1.51, "C1–C14": 1.46, "C11–C14": 1.53}, "bader_charge_e": -0.62, "bader_charges_e": {"C1": -0.23, "C2": -0.13, "C4": -0.07, "C6": 0.05, "C9": -0.2, "C10": -0.2, "C11": 0.05, "C14": -0.05}, "work_function_eV": {"clean": 5.15, "with_it": 4.49}, "d_band_centre_of_the_bonded_atoms_when_clean_eV": -1.75, "largest_move_of_a_slab_atom_Å": 0.19, "wavenumbers_cm-1": "153 188 202 261 288 301 314 353 380 391 429 455 559 598 645 673 700 773 786 824 852 889 918 953 976 1024 1092 1125 1143 1170 1178 1225 1262 1274 1308 1319 1386 1409 2468 2857 2862 2933 2938 2942 2976", "poses_and_their_eV_above_it_on_the_structures_mesh": [["C to 2 Rh (×4); H to 1 Rh; C to 1 Rh (×2)", 0.0], ["C to 2 Rh (×3); C to 1 Rh (×3)", 0.33]], "structure_Å": "C1 0.00 0.00 1.16; C2 1.16 -0.84 1.43; H3 2.04 -0.27 1.89; C4 1.36 -2.29 1.48; H5 2.23 -2.56 2.09; C6 0.21 -3.27 1.70; H7 0.64 -4.28 1.77; H8 -0.26 -3.06 2.69; C9 -0.86 -3.26 0.62; C10 -1.98 -2.37 0.63; C11 -2.19 -1.31 1.69; H12 -3.26 -1.07 1.77; H13 -1.88 -1.70 2.68; C14 -1.44 -0.01 1.39; H15 -1.78 0.81 2.05; Rh(s) 0.22 -0.80 -0.76; Rh(s) 0.51 1.67 0.06; Rh(s) 2.68 -0.02 0.02; Rh(s) 2.26 -2.58 -0.53; Rh(s) -0.14 -3.40 -1.33; Rh(s) -1.57 -5.13 0.00; Rh(s) -2.24 -1.70 -1.33; Rh(s) -3.65 -3.44 0.00; Rh(s) -1.92 0.83 -0.55"}, "run_times": ["a search for a fragment's poses with the learned potential PET-MAD (87 atoms): 847 s on 16 vCPUs (Intel Xeon).", "relaxations with a learned potential, and not DFT (87 atoms): 25 s on one shared H100.", "rev-vdW-DF2 relaxation of a slab, 4 runs (72 to 87 atoms): 34 to 275 s each on 16 vCPUs (AMD EPYC, Intel Xeon).", "rev-vdW-DF2 single point on a slab, with a search for lower electronic states, 3 runs (72 to 87 atoms): 25 to 1,180 s each on 16 vCPUs (AMD EPYC, Intel Xeon).", "r²SCAN+rVV10 single point on a slab, with a search for lower electronic states, 2 runs (72 to 87 atoms): 122 to 205 s each on 16 vCPUs (AMD EPYC).", "optB88-vdW single point on a slab, with a search for lower electronic states, 2 runs (72 to 87 atoms): 38 to 56 s each on 16 vCPUs (AMD EPYC).", "RPBE single point on a slab, with a search for lower electronic states, 2 runs (72 to 87 atoms): 29 to 48 s each on 16 vCPUs (AMD EPYC).", "rev-vdW-DF2 force constants of an adsorbate by finite differences in the DFT code, 3 runs (87 atoms): 569 to 871 s each on 16 vCPUs (AMD EPYC, Intel Xeon)."]}